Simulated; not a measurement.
{"formula": "Ta4C2N", "space_group": "R-3m", "property": "electric field gradients and quadrupole couplings", "method": {"name": "r²SCAN", "program": "dft", "known_error": "In our tests on 74 crystals, 83 quadrupole couplings of various elements lay typically 10% from the measured ones, and within 25% four times in five, though small ones can be far off."}, "notes": ["The gradients are for atoms at rest. Vzz is the tensor's principal value of largest size. A coupling is the size of eQVzz/h, for the isotope's tabulated quadrupole moment Q (Stone, IAEA, INDC(NDS)-0833, 2021). A site's number counts its element's sites in the structure's order.", "Spin–orbit coupling is left out, which can move the gradients at and beside Ta. In our tests it moved some heavy elements' by next to nothing, and Bi's in Bi₂Se₃ by over half."], "caution": "Some of these results are doubtful; see the notes after them.", "values": {"sites": {"Ta1": {"Vzz_1e21_V_per_m2": -7.52, "asymmetry": 0.0, "isotope": "181Ta", "quadrupole_coupling_size_MHz": 576, "highest_NQR_line_MHz": 123}, "Ta2": {"Vzz_1e21_V_per_m2": 0.16, "asymmetry": 0.0, "isotope": "181Ta", "quadrupole_coupling_size_MHz": 12.5, "highest_NQR_line_MHz": 2.68}, "C": {"Vzz_1e21_V_per_m2": 0.24, "asymmetry": 0.0}, "N": {"Vzz_1e21_V_per_m2": -0.39, "asymmetry": 0.0, "Vzz_axis": "along c", "isotope": "14N", "quadrupole_coupling_size_MHz": 0.191, "highest_NQR_line_MHz": 0.143}}}, "structure": {"cell": {"a": 3.136, "c": 30.107}, "sites": [["Ta", "6c", 0, 0, 0.125], ["Ta", "6c", 0, 0, 0.2878], ["C", "6c", 0, 0, 0.4193], ["N", "3a", 0, 0, 0]], "relaxed_in": "r²SCAN", "starting_structure": "a calculated one from the Alexandria database"}, "ground_state": {"method": "r²SCAN", "program": "dft", "energy_above_hull_meV_per_atom": 79, "magnetic_order": "none"}, "notes_on_the_results": {"notes": ["By Löwdin's projections, N's p orbital along the axis of Vzz holds 1.43 electrons, and the two across it 1.43 each on average. These counts move charge from anions to cations, so they compare only between sites with like neighbours, and to about 0.03 electron. In our tests an imbalance of under 0.2 electron followed the gradient poorly.", "At Ta1, Ta2 and C, a coarser mesh of k-points may change the gradient by up to a quarter, or by 0.04 × 10²¹ V/m² where it is small."]}, "run_times": {"this_property": ["r²SCAN single point with electric field gradients (7 atoms, 5,292 k-points): 11 s on 16 vCPUs (Intel Xeon).", "r²SCAN single point with electric field gradients (7 atoms, 2,700 k-points): 21 s on 4 vCPUs (AMD EPYC).", "r²SCAN single point (7 atoms, 1,024 k-points): 11 s on 4 vCPUs (AMD EPYC).", "Together these used 5.1 vCPU-minutes."]}}